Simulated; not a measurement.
{"series": "the reactions of one O vacancy (at O79, a vacancy of O) in a stack of amorphous Al₂O₃ on amorphous InGaZnO₄, by the reagent", "what_changes": "the reagent", "about": "These values are gathered from the members' own records, and the series may have further members that aren't given here. A pair of members is compared in the methods that have both. The methods disagree on it if two put it in opposite orders, each by more than any stated margin, and it's otherwise too close to tell if one is within that margin. Signs are counted likewise. A percentage is null where the mean size is within the margin. Agreement between methods doesn't show that they're right.", "quantities": [{"quantity": "the barrier from the start, in eV", "methods_and_checks": ["Plane-wave PAW DFT, with waves that fade out about a cutoff of 510 eV and end at 561, the one k-point (¼, ¼, ¼) and 0.01 eV of Gaussian smearing. A learned potential proposed each route, and r²SCAN and HSE06 each relaxed its ends and its elastic band, unless a member's note says otherwise. The other hybrids are single points on HSE06's path, and the other functionals on r²SCAN's. Each member has its own lowest route, so the partner atoms can differ, as well as what the series changes. A route has a start and an end. Each is this route's own local minimum, with the reactants or the products side by side, and their lowest form can lie well under it. Against 10 measured activation energies of H₂'s reaction with dangling bonds and of the H's loss, with zero-point terms, HSE06 was 0.35 eV off on average (16% of their size). That missed our marks, but beat predicting no change between like cases. The others' mean misses were: HISS 0.36 eV (17%), r²SCAN 0.39 eV (18%). At the Si and Ge of a channel, its barriers counted from H₂ in the gas were on average 0.33 eV too low (21%), and its energies to free an H atom 0.48 eV too high (18%). Some of the measured barriers count from H₂ dissolved in the oxide, which could move that first error by 0.1 eV (6%) either way. Those are all in Si, SiGe, SiC or SiO₂, and no other material's, passivant's or step's energy was checked."], "members": [{"member": "H that leaves", "note": "The step is H in the O vacancy → the vacancy + H on a nearby anion, in a cell of charge +1. The two paths differ in whether Al154–Al156 changes, so some of the functionals' spread may come from that.", "HSE06": 2.34, "HISS": 2.58, "r²SCAN": 2.39}, {"member": "a proton that strips its H", "note": "The step is H in the O vacancy + H on a nearby anion → the vacancy + H₂, in a cell of charge +2.", "HSE06": 1.75, "HISS": 1.82, "r²SCAN": 1.71}], "agreement": {"margin": 0.05, "all methods": {"on_each_member's_sign": {"agree": 2, "disagree": 0}, "on_each_pair's_order": {"agree": 1, "disagree": 0}}, "HISS against HSE06": {"on_each_member's_sign": {"agree": 2, "disagree": 0}, "on_each_pair's_order": {"agree": 1, "disagree": 0}, "mean_difference": 0.155, "mean_absolute_difference_as_percent_of_the_mean_size": 7.6, "mean_absolute_difference_in_changes_between_members_as_percent_of_their_mean_size": 28.8}, "r²SCAN against HSE06": {"on_each_member's_sign": {"agree": 2, "disagree": 0}, "on_each_pair's_order": {"agree": 1, "disagree": 0}, "mean_difference": 0.005, "mean_absolute_difference_as_percent_of_the_mean_size": 2.2, "mean_absolute_difference_in_changes_between_members_as_percent_of_their_mean_size": 15.3}}}, {"quantity": "the reverse barrier, in eV", "methods_and_checks": ["Plane-wave PAW DFT, with waves that fade out about a cutoff of 510 eV and end at 561, the one k-point (¼, ¼, ¼) and 0.01 eV of Gaussian smearing. A learned potential proposed each route, and r²SCAN and HSE06 each relaxed its ends and its elastic band, unless a member's note says otherwise. The other hybrids are single points on HSE06's path, and the other functionals on r²SCAN's. Each member has its own lowest route, so the partner atoms can differ, as well as what the series changes. A route has a start and an end. Each is this route's own local minimum, with the reactants or the products side by side, and their lowest form can lie well under it. Against 10 measured activation energies of H₂'s reaction with dangling bonds and of the H's loss, with zero-point terms, HSE06 was 0.35 eV off on average (16% of their size). That missed our marks, but beat predicting no change between like cases. The others' mean misses were: HISS 0.36 eV (17%), r²SCAN 0.39 eV (18%). At the Si and Ge of a channel, its barriers counted from H₂ in the gas were on average 0.33 eV too low (21%), and its energies to free an H atom 0.48 eV too high (18%). Some of the measured barriers count from H₂ dissolved in the oxide, which could move that first error by 0.1 eV (6%) either way. Those are all in Si, SiGe, SiC or SiO₂, and no other material's, passivant's or step's energy was checked."], "members": [{"member": "H that leaves", "note": "The step is H in the O vacancy → the vacancy + H on a nearby anion, in a cell of charge +1. The two paths differ in whether Al154–Al156 changes, so some of the functionals' spread may come from that.", "HSE06": 0.69, "HISS": 0.72, "r²SCAN": 0.6}, {"member": "a proton that strips its H", "note": "The step is H in the O vacancy + H on a nearby anion → the vacancy + H₂, in a cell of charge +2.", "HSE06": 0.47, "HISS": 0.53, "r²SCAN": 0.45}], "agreement": {"margin": 0.05, "all methods": {"on_each_member's_sign": {"agree": 2, "disagree": 0}, "on_each_pair's_order": {"agree": 1, "disagree": 0}}, "HISS against HSE06": {"on_each_member's_sign": {"agree": 2, "disagree": 0}, "on_each_pair's_order": {"agree": 1, "disagree": 0}, "mean_difference": 0.045, "mean_absolute_difference_as_percent_of_the_mean_size": 7.8, "mean_absolute_difference_in_changes_between_members_as_percent_of_their_mean_size": 13.6}, "r²SCAN against HSE06": {"on_each_member's_sign": {"agree": 2, "disagree": 0}, "on_each_pair's_order": {"agree": 1, "disagree": 0}, "mean_difference": -0.055, "mean_absolute_difference_as_percent_of_the_mean_size": 9.5, "mean_absolute_difference_in_changes_between_members_as_percent_of_their_mean_size": 31.8}}}, {"quantity": "the reaction energy, in eV", "methods_and_checks": ["Plane-wave PAW DFT, with waves that fade out about a cutoff of 510 eV and end at 561, the one k-point (¼, ¼, ¼) and 0.01 eV of Gaussian smearing. A learned potential proposed each route, and r²SCAN and HSE06 each relaxed its ends and its elastic band, unless a member's note says otherwise. The other hybrids are single points on HSE06's path, and the other functionals on r²SCAN's. Each member has its own lowest route, so the partner atoms can differ, as well as what the series changes. A route has a start and an end. Each is this route's own local minimum, with the reactants or the products side by side, and their lowest form can lie well under it. Against 10 measured activation energies of H₂'s reaction with dangling bonds and of the H's loss, with zero-point terms, HSE06 was 0.35 eV off on average (16% of their size). That missed our marks, but beat predicting no change between like cases. The others' mean misses were: HISS 0.36 eV (17%), r²SCAN 0.39 eV (18%). At the Si and Ge of a channel, its barriers counted from H₂ in the gas were on average 0.33 eV too low (21%), and its energies to free an H atom 0.48 eV too high (18%). Some of the measured barriers count from H₂ dissolved in the oxide, which could move that first error by 0.1 eV (6%) either way. Those are all in Si, SiGe, SiC or SiO₂, and no other material's, passivant's or step's energy was checked."], "members": [{"member": "H that leaves", "note": "The step is H in the O vacancy → the vacancy + H on a nearby anion, in a cell of charge +1. The two paths differ in whether Al154–Al156 changes, so some of the functionals' spread may come from that.", "HSE06": 1.65, "HISS": 1.87, "r²SCAN": 1.8}, {"member": "a proton that strips its H", "note": "The step is H in the O vacancy + H on a nearby anion → the vacancy + H₂, in a cell of charge +2.", "HSE06": 1.28, "HISS": 1.29, "r²SCAN": 1.26}], "agreement": {"margin": 0.05, "all methods": {"on_each_member's_sign": {"agree": 2, "disagree": 0}, "on_each_pair's_order": {"agree": 1, "disagree": 0}}, "HISS against HSE06": {"on_each_member's_sign": {"agree": 2, "disagree": 0}, "on_each_pair's_order": {"agree": 1, "disagree": 0}, "mean_difference": 0.115, "mean_absolute_difference_as_percent_of_the_mean_size": 7.8, "mean_absolute_difference_in_changes_between_members_as_percent_of_their_mean_size": 56.8}, "r²SCAN against HSE06": {"on_each_member's_sign": {"agree": 2, "disagree": 0}, "on_each_pair's_order": {"agree": 1, "disagree": 0}, "mean_difference": 0.065, "mean_absolute_difference_as_percent_of_the_mean_size": 5.8, "mean_absolute_difference_in_changes_between_members_as_percent_of_their_mean_size": 45.9}}}]}